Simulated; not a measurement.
{"fragment": "I", "formula": "I", "covered_by": "(Cp)*, 3 in the cell, or 1.9 a nm²", "abbreviations": {"Cp": "cyclopentadienyl, C5H5"}, "face": "Rh(111)", "about": "Part of a network of reactions for the thermal atomic layer deposition of Rh on itself. The slab was cut from the crystal at rev-vdW-DF2's lattice (a = 3.811 Å), and is 6.6 Å thick, with its lowest 50% of atoms held. In rev-vdW-DF2's tests of this slab with Cl, CO and an adatom, a finer k-mesh than the energies' moved an energy of adsorption by up to 0.01 eV (0.6%), a wider cell (where the site was the same) by 0.04 eV (2.1%), and more held layers by 0.06 eV (3.0%), where the percentages are of those energies' mean size. The clean slab has no moment in rev-vdW-DF2, but r²SCAN+rVV10 has a magnetic state that is 3 meV an atom lower, which isn't used.", "method": "Plane-wave PAW DFT in our DFT code. rev-vdW-DF2 made the structures and vibrations, from starts that learned potentials proposed, and r²SCAN+rVV10, optB88-vdW and RPBE are single points on those structures. optB88-vdW is close kin to rev-vdW-DF2, so their agreement shows little. RPBE has no dispersion, so it binds large fragments too weakly, to the slab and to each other. A star marks what is adsorbed. Energies are electronic, with no zero-point energy unless they say so. PET-MAD ran with D3 dispersion. The slab is Rh100, with its lowest 50 atoms held, in a cell of 1.57 nm² by 22.5 Å, with a dipole correction. Its k-mesh is 2×2 shifted for structures and 3×3 for energies, which are extrapolated from a Gaussian smearing of 0.2 eV. Each energy had a search for lower electronic states. rev-vdW-DF2's also tested for a magnet, and the other methods have spin only where it found one. In a bond or a structure the slab's atoms are marked (s) and the layer's (l), and z is from the slab's highest atom under the layer alone. Atoms count as bonded within 1.22 times the sum of their covalent radii plus 0.1 Å, and hollows of different stacking aren't told apart. Wavenumbers are with the slab held still, so by the reduced mass the stretch of a bond to one of its atoms is too low, by up to about half where that atom is much the lighter. The layer is held still too, so the stretch of a heavy atom's bond to one of its light atoms can be several times too low. The layer's copies are spectators, and whatever the equation names is added to them. Every structure has that same count, which stay whole on the slab but are arranged anew, and its energy is taken against the layer alone, as its own search arranged it, which needn't be the lowest way. What is added can squeeze the spectators into the rest of a small cell, which can cost more than on a wide face at this coverage. Only a metal atom that is added, bare or in a complex, may bond to spectators, and not if one of its ligands is their like. Any other bond to one counts as another species, and so as another step. Whether such a layer would form, or last at a process's temperature, isn't tested here.", "the_layer_alone_in_rev-vdW-DF2": {"copies_by_their_bonds": {"C to 1 Rh (×5)": 3}}, "known_errors": ["Against 9 binding energies of H, O and small molecules on Ru, Rh and Ir, derived from measurements, the mean absolute error was 0.33 eV (29% of the mean size) in rev-vdW-DF2, 0.49 (43%) in r²SCAN+rVV10, 0.33 (29%) in optB88-vdW and 0.29 (25%) in RPBE. In rev-vdW-DF2, all of them were too strong. RPBE's error is mostly that of NH₃ and two alkanes, which it binds too weakly or not at all. In rev-vdW-DF2, 7 differences between them of over 0.2 eV (0.61 on average) were 25% off, and 100% had the right sign. So rev-vdW-DF2 missed our pass mark (0.2 eV and 25%, with differences under 50% off and 85% right in sign). Trends between faces are barely tested. No measured case had a halogen, a precursor or a large ligand, or was on Mo or a compound.", "That check is of clean faces. Among spectators only two values were checked, water's binding among O on Ru and CO's barrier to burning among O on Rh (with 0.44 of a layer, against the measured 0.5), and the mean absolute error was 0.18 eV (20% of the mean size) in rev-vdW-DF2, 0.33 (37%) in r²SCAN+rVV10, 0.18 (21%) in optB88-vdW and 0.27 (30%) in RPBE. These are too few for a pass.", "A lower arrangement may exist. A fragment that is no step's reactant has seldom had such a start.", "Of 161 random states and tops on covered faces, a search twice as long from another seed found one lower by over 0.1 eV for 29 (18%), by 1.12 eV at most, and only a higher one for 25. It found one for 1 of the 2 that had none.", "In 14 random cases with no spin in the narrower cells, VASP's r²SCAN+rVV10 gave the saddles' heights over their two ends within 0.008 eV of this program's on average (1.0% of their mean size), and 0.04 eV at worst."], "search": "The learned potential PET-MAD relaxed 73 starts, and then 32 changes to the lowest. Some were set aside, as it bonded to a spectator (4 starts). Another learned potential relaxed the lowest again. DFT relaxed 4 of the proposed structures.", "reaction": "I(g) → I*", "its_energy_eV": {"covered": {"rev-vdW-DF2": -3.33, "r²SCAN+rVV10": -3.55, "optB88-vdW": -3.28, "RPBE": -2.55, "range": "1.00 eV, 31% of their mean size (0.27 eV without RPBE)", "signs": "agree"}, "clean": {"rev-vdW-DF2": -3.4, "r²SCAN+rVV10": -3.62, "optB88-vdW": -3.31, "RPBE": -2.64}}, "rise_from_the_clean_face_eV": {"rev-vdW-DF2": 0.07, "r²SCAN+rVV10": 0.07, "optB88-vdW": 0.03, "RPBE": 0.09, "range": "0.06 eV, of values near zero (0.04 eV without RPBE)", "signs": "too near zero to tell"}, "in_rev-vdW-DF2": {"bonded": "I to 3 Rh", "bonded_on_the_clean_face": "I to 3 Rh", "bonds_to_the_slab_Å": {"I1–Rh(s)": [2.7, 2.7, 2.7]}, "bader_charge_e": -0.12, "work_function_eV": {"the_layer_alone": 4.02, "with_it": 3.98}, "wavenumbers_cm-1": "58 58 117", "to_the_nearest_spectators_Å": ["I1–H(l) 3.82", "I1–H(l) 3.83", "I1–H(l) 3.83"], "structure_Å": "I1 0.00 0.00 2.05; Rh(s) -1.37 -0.80 -0.13; Rh(s) 1.38 -0.78 -0.13; Rh(s) -0.01 1.59 -0.13; H(l) 1.00 3.67 2.47; H(l) 2.69 -2.69 2.47; H(l) -3.68 -0.97 2.47"}, "notes": ["Some of the clean face's values are from a cell of another width."], "run_times": ["a search for a fragment's layers with the learned potential PET-MAD (160 atoms): 1,438 s on 16 vCPUs (AMD EPYC).", "anneals by molecular dynamics, and relaxations with a learned potential, and not DFT (130 atoms): 100 s on one shared H100.", "relaxations with a learned potential, and not DFT, 2 runs (130 to 131 atoms): 1 s each on one shared H100.", "rev-vdW-DF2 relaxation of a slab in our DFT code, 8 runs (130 to 131 atoms): 118 to 339 s each on 16 vCPUs (AMD EPYC, Intel Xeon).", "rev-vdW-DF2 single point on a slab in our DFT code, with a search for lower electronic states, 4 runs (130 to 131 atoms): 82 to 953 s each on 16 vCPUs (AMD EPYC).", "a search for a fragment's poses with the learned potential PET-MAD (101 atoms): 93 s on 16 vCPUs (Intel Xeon).", "a search for a fragment's poses among spectators with the learned potential PET-MAD (131 atoms): 534 s on 16 vCPUs (Intel Xeon).", "r²SCAN+rVV10 single point on a slab in our DFT code, with a search for lower electronic states, 2 runs (130 to 131 atoms): 442 to 484 s each on 16 vCPUs (AMD EPYC, Intel Xeon).", "optB88-vdW single point on a slab in our DFT code, with a search for lower electronic states, 2 runs (130 to 131 atoms): 140 to 164 s each on 16 vCPUs (AMD EPYC).", "RPBE single point on a slab in our DFT code, with a search for lower electronic states, 2 runs (130 to 131 atoms): 101 to 123 s each on 16 vCPUs (AMD EPYC, Intel Xeon).", "rev-vdW-DF2 force constants of an adsorbate by finite differences in our DFT code (131 atoms): 236 s on 16 vCPUs (AMD EPYC)."]}